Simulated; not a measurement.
{"formula": "Pb2ZnPuO8", "space_group": "C2/m", "property": "a calculation that gave no result", "of": {"calculation": "an absorption spectrum", "settings": {"gap": "HSE06", "wavelength": 589, "thickness": 500}}, "method": {"name": "an absorption spectrum, for the crystal as relaxed in r²SCAN", "program": "dft"}, "notes": ["The remaining notes are on the crystal's structure and ground state.", "A partly filled 5f shell has several states in r²SCAN, and a calculation can end in one that is up to 0.1 eV per atom above the lowest, with another gap and another ranking of the magnetic orders.", "With moments on an open 5f shell, the gap in r²SCAN was typically one to two thirds of HSE06's in our tests, both without spin–orbit coupling, which may narrow them.", "r²SCAN can choose the wrong magnetic order, or give one to a crystal that really has none."], "caution": "The crystal's structure or ground state is in some doubt; see the notes after the results.", "structure": {"cell": {"a": 7.356, "b": 7.102, "c": 6.462, "beta": 94.66}, "sites": [["Pb", "4i", 0.4636, 0, 0.2398], ["Zn", "2a", 0, 0, 0], ["Pu", "2c", 0, 0, 0.5], ["O", "4g", 0, 0.2994, 0], ["O", "4h", 0, 0.3097, 0.5], ["O", "4i", 0.1737, 0, 0.2453], ["O", "4i", 0.1903, 0, 0.7053]], "relaxed_in": "r²SCAN", "starting_structure": "a calculated one from the Alexandria database"}, "ground_state": {"method": "r²SCAN", "program": "dft", "energy_above_hull_meV_per_atom": 72, "magnetic_order": "antiferromagnetic"}, "notes_on_the_results": {"notes": ["The electrons settled in another state when the spectrum was calculated.", "The remaining notes are on the crystal's structure and ground state.", "The ground state's moments on plutonium are the spins alone, without the orbital moments that spin–orbit coupling brings. The real moments on plutonium, and their order, may be quite different, or they may vanish."]}, "run_times": {"this_calculation": ["r²SCAN single point with independent-particle optics (24 atoms, 120 k-points, 1 k-point for the optics, 55 empty bands, spin-polarised): 1.7 min on 16 vCPUs (AMD EPYC)."]}}